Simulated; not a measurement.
{"subject": "Diffusion of Pt in place of Cu, with one Cu vacancy, along the (112)[1-10] symmetric tilt boundary of CuAl2 (θ phase)", "series": ["Vacancies, alone or with a guest, diffusing along the (112)[1-10] symmetric tilt boundary of CuAl2 (θ phase), in which the moving element changes", "Diffusion of Pt in place of Cu, with one Cu vacancy, along grain boundaries of CuAl2 (θ phase), in which the boundary changes"], "method": "Plane-wave PAW r²SCAN, at a cutoff of 570 eV, with no spin–orbit coupling, zero-point energy, tunnelling or entropy. The periodic cell has 138 sites and one defect, 9.8 Å from its images. Its size is fixed, as are the atoms at its second boundary, 12.1 Å away. The perfect crystal's cell has 96 sites, and meshes that are about as dense. A learned potential proposed the defect's forms and the hops between them, some of several atoms at once, within about 4.5 Å of the boundary. An optimiser of ours then relaxed on r²SCAN's forces the forms that might be lowest, and the forms and saddles of the lowest routes, aiming at 0.03 eV/Å, on 6 k-points and with a Gaussian smearing of 0.25 eV. Those runs had no spin. It passed by those of the host's hops that the potential, corrected by the case's DFT results, put about 0.3 eV or more under their route's top. For some lesser hop it found only a path that stays under the route's top, and no saddle. Hops in which atoms pass from site to site in a ring round the cell, or that take an antisite about half its width from the rest of the defect, were left out. Each relaxed hop was traced from end to end, in steps that move no atom by more than about 1 Å, so a short one may have no points but its ends and its top. No frequencies were calculated. Each energy is a single point on 31 k-points, with a search for lower electronic states, extrapolated from a smearing of 0.15 eV. There the program solves a few k-points and interpolates to the rest, and the search's trials take a coarser mesh. The other methods are such single points on r²SCAN's deciding structures, on 31 k-points, scaled to their own volume of CuAl2: PBEsol (360 eV, lengths × 1.0011) and RPBE (360 eV, lengths × 1.0199). Lengths, charges and moments are r²SCAN's. A route is a chain of hops that carries Pt on without end, at least partly along the named direction, and its migration barrier is its highest point over that defect's lowest form. A guest and its vacancy or extra atom travel together, within about half the cell's width, so routes on which they part are left out. Of the host's atoms only Cu was sent from site to site, so forms and routes with antisites weren't sought, though any that turned up count. They could raise or lower the barrier. Each migration barrier counts from the lowest state in its own cell, so where the boundary binds the mover it can have a higher one than the crystal and still carry more.", "known_errors": "In random cases without a gap, a second search, twice as hard and on another potential, changed the easiest direction's value by 0.03 eV on average (2% of the mean value), and by over 0.1 eV in 4 of 32, and the other direction's by 0.02 eV on average (1% of the mean value), and by over 0.1 eV in 3 of 32. In tests, mostly of metals' grain boundaries, a new search in a cell of about twice the area changed the easiest direction's value by 0.15 eV on average (8% of the mean value), and by over 0.1 eV in 7 of 12, and the other direction's by 0.13 eV on average (6% of the mean value), and by over 0.1 eV in 3 of 11. One ordered boundary or interface at 0 K isn't a real one, which is more disordered and has many routes. ", "lab_check": "Too few measurements could be compared to pass or fail our migration barriers in conducting compounds. The mean error of r²SCAN was 1.56 eV for 3 loosely measured activation energies of guests in films of TiN (205% of their size, with all of ours too high). Such measurements disagree widely, and a film may have open gaps between its grains.", "clean_boundary": {"method": "r²SCAN", "crystal": "θ phase", "disorientation_deg": 59.03, "energy_J_m2": 0.232, "excess_volume_A": 0.06, "roomiest_hole_radius_A": 2.33, "roomiest_hole_radius_in_the_bulk_A": 1.85, "repeat_in_coincidence_cells": 2, "found_by": "A search of 14,672 trials on interatomic potentials, ranked by the learned PET-MAD, varied the grains' slide, the boundary's number of atoms and its repeat, at the crystal's composition. r²SCAN relaxed the lowest candidates, and this is the lowest of those that ended soundly, or the simplest that ties with it."}, "doubts": ["At the boundary a lone Cu vacancy's lowest route passes through antisites in r²SCAN. Those weren't sought systematically beside the guest, so the guest's barrier may be too high, and its values don't compare with that vacancy's.", "Some of these results are doubtful; see the notes after them."], "in_the_perfect_crystal": [{"defect": "Pt in place of Cu, with one Cu vacancy", "searched": {"PET-MAD": {"starts": 111, "forms": 56, "paths": 181}, "r²SCAN": {"forms": 7, "paths": 7, "further_tops_looked_at": 3}}, "forms": [{"form": "A", "Pt": {"neighbours_A": {"Al": [2.52, 2.52, 2.52, 2.52, 2.6, 2.6, 2.6, 2.61], "Cu": [2.57]}, "next_atom_beyond_those_A": 4.13, "Voronoi_volume_A3": 13.8, "from_the_nearest_Cu_site_A": 0.1, "Bader_charge_e": -4.11}, "emptiest_Cu_site_before_it_was_emptied": {"neighbours_A": {"Cu": [2.4, 2.4], "Al": [2.56, 2.56, 2.56, 2.56, 2.56, 2.56, 2.56, 2.56]}, "next_atom_beyond_those_A": 4.24, "Voronoi_volume_A3": 12.1}, "nearest_atom_to_that_site_now_A": 2.3, "Pt_to_that_A": 2.3, "over_the_lowest_form_eV": {"r²SCAN": 0.0}}, {"form": "B", "Pt": {"neighbours_A": {"Cu": [2.48, 2.48], "Al": [2.55, 2.55, 2.56, 2.56, 2.56, 2.56, 2.58]}, "next_atom_beyond_those_A": 4.19, "Voronoi_volume_A3": 14.1, "from_the_nearest_Cu_site_A": 0.07}, "antisites": ["Al on Cu, 2.6 Å from the empty site"], "element_of_the_empty_site": "Al", "emptiest_Cu_site_before_it_was_emptied": {"neighbours_A": {"Cu": [2.4, 2.4], "Al": [2.56, 2.56, 2.56, 2.56, 2.56, 2.56, 2.56, 2.56]}, "next_atom_beyond_those_A": 4.24, "Voronoi_volume_A3": 12.1}, "nearest_atom_to_that_site_now_A": 0.23, "Pt_to_that_A": 4.91, "host_atoms_well_off_their_sites": 1, "over_the_lowest_form_eV": {"r²SCAN": 1.02}}, {"form": "C", "Pt": {"neighbours_A": {"Al": [2.5, 2.51, 2.51, 2.56, 2.58, 2.59, 2.6], "Cu": [2.55, 2.62]}, "next_atom_beyond_those_A": 4.08, "Voronoi_volume_A3": 13.6, "from_the_nearest_Cu_site_A": 0.14, "Bader_charge_e": -3.72}, "antisites": ["Al on Cu, 4.2 Å from the empty site", "Cu on Al, 2.6 Å from the empty site"], "element_of_the_empty_site": "Cu", "emptiest_Cu_site_before_it_was_emptied": {"neighbours_A": {"Cu": [2.4, 2.4], "Al": [2.56, 2.56, 2.56, 2.56, 2.56, 2.56, 2.56, 2.56]}, "next_atom_beyond_those_A": 4.24, "Voronoi_volume_A3": 12.1}, "nearest_atom_to_that_site_now_A": 0.09, "Pt_to_that_A": 4.85, "host_atoms_well_off_their_sites": 2, "over_the_lowest_form_eV": {"r²SCAN": 1.28}}], "main_hops": [{"hop": 1, "between_forms": ["A", "A"], "atoms_that_move_A": [["Pt", 2.2]], "Pt_at_the_top": {"neighbours_A": {"Al": [2.49, 2.49, 2.49, 2.49]}, "next_atom_beyond_those_A": 3.09, "Voronoi_volume_A3": 16.0}, "top_over_its_two_ends_eV": {"r²SCAN": [1.15, 1.15]}, "top_over_the_lowest_form_eV": {"r²SCAN": 1.15}}, {"hop": 2, "between_forms": ["one that isn't listed", "A"], "atoms_that_move_A": [["Al", 2.42], ["Cu", 2.21]], "Al_at_the_top": {"neighbours_A": {"Pt": [2.39], "Cu": [2.44, 2.61], "Al": [2.58, 2.59, 2.7, 2.7, 2.88, 3.02, 3.11]}, "next_atom_beyond_those_A": 3.65, "Voronoi_volume_A3": 15.0}, "top_over_the_lowest_form_eV": {"r²SCAN": 1.44}}, {"hop": 3, "between_forms": ["C", "B"], "atoms_that_move_A": [["Cu", 2.34]], "Cu_at_the_top": {"neighbours_A": {"Al": [2.39, 2.41, 2.64, 2.69, 2.71], "Pt": [2.53], "Cu": [2.68]}, "next_atom_beyond_those_A": 3.27, "Voronoi_volume_A3": 16.5}, "top_over_its_two_ends_eV": {"r²SCAN": [0.25, 0.5]}, "top_over_the_lowest_form_eV": {"r²SCAN": 1.52}}], "lowest_route_in_any_direction": {"hops_in_a_repeat": 26, "repeat_A": 4.8, "highest_hop": 3, "migration_barrier_eV": {"r²SCAN": 1.52, "PBEsol": 1.55, "RPBE": 1.3}}}], "at_the_boundary": [{"defect": "Pt in place of Cu, with one Cu vacancy", "searched": {"PET-MAD": {"starts": 716, "forms": 554, "paths": 346}, "r²SCAN": {"forms": 43, "paths": 23, "further_tops_looked_at": 4}}, "forms": [{"form": "A", "Pt": {"height_A": 1.9, "neighbours_A": {"Al": [2.45, 2.5, 2.51, 2.54, 2.57, 2.59, 2.65, 2.66], "Cu": [2.57]}, "next_atom_beyond_those_A": 3.92, "Voronoi_volume_A3": 13.4, "from_the_nearest_Cu_site_A": 0.05}, "emptiest_Cu_site_before_it_was_emptied": {"height_A": 0.21, "neighbours_A": {"Al": [2.39, 2.44, 2.45, 2.52, 2.56, 2.6, 2.69], "Cu": [2.52, 2.74, 2.98]}, "next_atom_beyond_those_A": 3.19, "Voronoi_volume_A3": 13.1}, "nearest_atom_to_that_site_now_A": 2.07, "Pt_to_that_A": 2.47, "over_the_lowest_form_eV": {"r²SCAN": 0.0}}, {"form": "B", "Pt": {"height_A": 1.51, "neighbours_A": {"Al": [2.49, 2.52, 2.52, 2.55, 2.64, 2.67, 2.68, 2.7, 2.72], "Cu": [2.6]}, "next_atom_beyond_those_A": 3.97, "Voronoi_volume_A3": 13.3, "from_the_nearest_Cu_site_A": 0.13}, "emptiest_Cu_site_before_it_was_emptied": {"height_A": 0.21, "neighbours_A": {"Al": [2.39, 2.44, 2.45, 2.52, 2.56, 2.6, 2.69], "Cu": [2.52, 2.74, 2.98]}, "next_atom_beyond_those_A": 3.19, "Voronoi_volume_A3": 13.1}, "nearest_atom_to_that_site_now_A": 2.12, "Pt_to_that_A": 2.82, "over_the_lowest_form_eV": {"r²SCAN": 0.04}}, {"form": "C", "Pt": {"height_A": 1.91, "neighbours_A": {"Al": [2.45, 2.52, 2.52, 2.54, 2.55, 2.6, 2.63, 2.64], "Cu": [2.56]}, "next_atom_beyond_those_A": 4.0, "Voronoi_volume_A3": 13.5, "from_the_nearest_Cu_site_A": 0.06}, "emptiest_Cu_site_before_it_was_emptied": {"height_A": 0.03, "neighbours_A": {"Al": [2.43, 2.46, 2.58, 2.59, 2.62, 2.66, 2.77], "Cu": [2.48, 2.72]}, "next_atom_beyond_those_A": 3.1, "Voronoi_volume_A3": 13.8}, "nearest_atom_to_that_site_now_A": 2.18, "Pt_to_that_A": 4.01, "over_the_lowest_form_eV": {"r²SCAN": 0.13}}, {"form": "D", "Pt": {"height_A": 1.91, "neighbours_A": {"Al": [2.47, 2.48, 2.51, 2.55, 2.56, 2.6, 2.63, 2.64], "Cu": [2.57]}, "next_atom_beyond_those_A": 3.99, "Voronoi_volume_A3": 13.5, "from_the_nearest_Cu_site_A": 0.04}, "emptiest_Cu_site_before_it_was_emptied": {"height_A": 1.54, "neighbours_A": {"Al": [2.43, 2.48, 2.53, 2.54, 2.66, 2.66, 2.7, 2.71, 3.12], "Cu": [2.51, 2.74]}, "next_atom_beyond_those_A": 4.03, "Voronoi_volume_A3": 13.1}, "nearest_atom_to_that_site_now_A": 2.18, "Pt_to_that_A": 6.22, "over_the_lowest_form_eV": {"r²SCAN": 0.61}}, {"form": "E", "Pt": {"height_A": 1.93, "neighbours_A": {"Al": [2.47, 2.49, 2.49, 2.55, 2.56, 2.58, 2.63, 2.66], "Cu": [2.56]}, "next_atom_beyond_those_A": 4.04, "Voronoi_volume_A3": 13.4, "from_the_nearest_Cu_site_A": 0.03}, "emptiest_Cu_site_before_it_was_emptied": {"height_A": 1.89, "neighbours_A": {"Al": [2.46, 2.5, 2.52, 2.59, 2.61, 2.61, 2.62, 2.7, 3.18], "Cu": [2.5, 2.89]}, "next_atom_beyond_those_A": 3.93, "Voronoi_volume_A3": 13.3}, "nearest_atom_to_that_site_now_A": 2.18, "Pt_to_that_A": 4.27, "over_the_lowest_form_eV": {"r²SCAN": 0.76}}, {"form": "F", "Pt": {"height_A": 2.26, "neighbours_A": {"Al": [2.39, 2.48, 2.5, 2.55, 2.59, 2.59, 2.64, 2.65]}, "next_atom_beyond_those_A": 3.73, "Voronoi_volume_A3": 14.6, "from_the_nearest_Cu_site_A": 2.42}, "emptiest_Cu_site_before_it_was_emptied": {"height_A": 1.95, "neighbours_A": {"Al": [2.43, 2.46, 2.47, 2.52, 2.52, 2.55, 2.62, 2.63], "Cu": [2.46]}, "next_atom_beyond_those_A": 3.94, "Voronoi_volume_A3": 12.8}, "nearest_atom_to_that_site_now_A": 2.18, "Pt_to_that_A": 2.51, "host_atoms_well_off_their_sites": 3, "over_the_lowest_form_eV": {"r²SCAN": 2.38}}], "main_hops": [{"hop": 1, "between_forms": ["one that isn't listed", "one that isn't listed"], "atoms_that_move_A": [["Cu", 2.49], ["Al", 1.32], ["Cu", 1.01]], "Cu_at_the_top": {"height_A": 0.86, "neighbours_A": {"Al": [2.31, 2.32, 2.44, 2.44]}, "next_atom_beyond_those_A": 2.72, "Voronoi_volume_A3": 15.8}, "top_over_the_lowest_form_eV": {"r²SCAN": 2.62}}, {"hop": 2, "between_forms": ["D", "C"], "atoms_that_move_A": [["Cu", 3.49]], "Cu_at_the_top": {"height_A": 0.75, "neighbours_A": {"Al": [2.28, 2.3, 2.4, 2.66], "Cu": [2.71]}, "next_atom_beyond_those_A": 3.03, "Voronoi_volume_A3": 16.4}, "top": "A saddle that converged only to 0.08 eV/Å.", "top_over_its_two_ends_eV": {"r²SCAN": [2.02, 2.49]}, "top_over_the_lowest_form_eV": {"r²SCAN": 2.62}}, {"hop": 3, "between_forms": ["one that isn't listed", "one that isn't listed"], "atoms_that_move_A": [["Cu", 2.74], ["Al", 1.44], ["Cu", 0.9]], "Cu_at_the_top": {"height_A": 0.3, "neighbours_A": {"Al": [2.32, 2.35, 2.42, 2.57]}, "next_atom_beyond_those_A": 2.85, "Voronoi_volume_A3": 16.0}, "top_over_the_lowest_form_eV": {"r²SCAN": 2.62}}, {"hop": 4, "between_forms": ["F", "E"], "atoms_that_move_A": [["Pt", 2.5], ["Al", 1.36], ["Cu", 1.25], ["Al", 1.23], ["Al", 0.85], ["Cu", 0.84]], "Pt_at_the_top": {"height_A": 2.16, "neighbours_A": {"Al": [2.38, 2.45, 2.51, 2.63, 2.65, 2.67, 2.76, 2.95]}, "next_atom_beyond_those_A": 3.14, "Voronoi_volume_A3": 15.4}, "top_over_its_two_ends_eV": {"r²SCAN": [0.25, 1.87]}, "top_over_the_lowest_form_eV": {"r²SCAN": 2.63}}], "lowest_route_along_[1-10]": {"hops_in_a_repeat": 37, "repeat_A": {"[1-10]": 8.49, "[11-1]": 4.87}, "highest_hop": 4, "migration_barrier_eV": {"r²SCAN": 2.63, "PBEsol": 2.61, "RPBE": 2.27}}, "lowest_route_along_[11-1]": {"hops_in_a_repeat": 37, "repeat_A": {"[1-10]": 8.49, "[11-1]": 4.87}, "highest_hop": 4, "migration_barrier_eV": {"r²SCAN": 2.63, "PBEsol": 2.61, "RPBE": 2.27}}}], "result": {"in the perfect crystal": {"migration_barrier_eV": {"r²SCAN": 1.52, "PBEsol": 1.55, "RPBE": 1.3}}, "along [1-10]": {"migration_barrier_eV": {"r²SCAN": 2.63, "PBEsol": 2.61, "RPBE": 2.27}}, "along [11-1]": {"migration_barrier_eV": {"r²SCAN": 2.63, "PBEsol": 2.61, "RPBE": 2.27}}, "segregation_energy_eV_negative_if_bound": {"r²SCAN": -1.06, "PBEsol": -1.02, "RPBE": -0.9}, "easiest_top_over_the_lowest_state_in_the_perfect_crystal_eV": {"r²SCAN": 1.57, "PBEsol": 1.58, "RPBE": 1.37}, "easiest_direction_less_the_perfect_crystal_eV": {"r²SCAN": 1.11, "PBEsol": 1.06, "RPBE": 0.97}, "agreement": "The methods agree on the sign. In r²SCAN, PBEsol and RPBE the migration barrier is higher along the boundary. They span 0.14 eV, or 13% of the largest.", "with_the_segregation_energy_counted": {"about": "That difference plus the segregation energy is the change in the activation energy of the flux that this defect carries, while it's dilute and in equilibrium with the perfect crystal. A strongly bound one soon fills its sites, and then gains less. Another defect may carry more.", "easiest_direction_less_the_perfect_crystal_eV": {"r²SCAN": 0.05, "PBEsol": 0.03, "RPBE": 0.06}, "agreement": "In RPBE that flux has a higher activation energy along the boundary. In r²SCAN and PBEsol the difference is within 0.05 eV of zero. They span 0.03 eV, or 50% of the largest."}, "log10_rates": {"about": "The common logarithm of (kT/h) exp(−E/kT), per second, with that migration barrier as E. The prefactor is assumed, and entropies and correlation are left out, so it may be off by a few powers of ten. It's for a defect that is already there.", "at_100_C": {"easiest direction": {"r²SCAN": -22.6, "PBEsol": -22.4, "RPBE": -17.8, "spread": 4.8}, "perfect crystal": {"r²SCAN": -7.6, "PBEsol": -8.0, "RPBE": -4.7, "spread": 3.3}}, "at_400_C": {"easiest direction": {"r²SCAN": -6.5, "PBEsol": -6.4, "RPBE": -3.8, "spread": 2.7}, "perfect crystal": {"r²SCAN": 1.8, "PBEsol": 1.5, "RPBE": 3.4, "spread": 1.9}}}}, "structures": {"of": "Pt in place of Cu, with one Cu vacancy, at the boundary, relaxed in r²SCAN", "cell_A": [[8.4873, 4.8752, 0.0], [0.0, 9.7504, 0.0], [0.0, 0.0, 24.1337]], "boundary_at_z_A": 12.07, "symbols": "Al Al Al Al Al Al Al Al Al Al Al Al Al Al Al Cu Cu Cu Cu Cu Cu Cu Cu Cu Cu Cu Al Al Al Al Al Al Al Al Al Al Al Al Al Al Al Al Al Al Al Al Al Al Al Al Al Al Al Al Al Al Al Al Al Al Al Al Al Al Al Al Al Al Al Al Al Al Al Al Al Al Al Al Al Al Al Al Al Al Al Al Al Al Al Al Al Al Al Al Al Al Al Al Al Al Al Al Al Cu Cu Cu Cu Cu Cu Cu Cu Cu Cu Cu Cu Cu Cu Cu Cu Cu Cu Cu Cu Cu Cu Cu Cu Cu Cu Cu Cu Cu Cu Cu Cu Cu Pt", "lowest_form_A": [[5.26, 6.21, 0.24], [5.37, 11.35, 0.3], [1.02, 3.48, 0.87], [1.04, 8.43, 1.06], [6.68, 4.68, 1.79], [3.84, 9.62, 1.83], [6.82, 9.65, 1.85], [3.94, 4.65, 1.85], [4.6, 9.84, 22.17], [7.44, 8.48, 22.81], [7.35, 13.24, 23.09], [3.24, 3.05, 23.46], [3.14, 7.98, 23.46], [8.26, 5.86, 23.91], [8.46, 10.73, 23.94], [2.21, 10.49, 0.03], [5.4, 8.66, 0.21], [7.33, 7.24, 1.54], [7.44, 12.09, 1.56], [3.24, 7.19, 1.64], [3.24, 2.31, 1.65], [5.28, 12.27, 22.18], [5.28, 7.36, 22.19], [1.08, 7.25, 22.24], [1.07, 2.35, 22.29], [2.49, 5.52, 24.07], [1.13, 5.88, 2.4], [1.08, 1.11, 2.41], [5.35, 12.13, 3.08], [5.32, 7.29, 3.1], [8.25, 13.33, 3.78], [8.25, 8.42, 3.79], [2.43, 3.54, 3.83], [2.44, 8.4, 3.82], [5.35, 4.73, 4.47], [5.36, 9.61, 4.47], [1.09, 1.22, 5.22], [1.12, 6.09, 5.23], [6.72, 7.28, 5.88], [6.72, 12.15, 5.88], [4.0, 7.25, 5.89], [4.0, 2.38, 5.91], [1.11, 8.45, 6.53], [1.11, 3.56, 6.54], [5.36, 4.9, 7.31], [5.37, 9.79, 7.31], [8.29, 11.01, 7.94], [8.3, 6.14, 7.93], [2.47, 10.96, 7.99], [2.45, 6.06, 7.99], [5.37, 7.25, 8.63], [5.37, 12.13, 8.65], [1.1, 8.68, 9.36], [1.1, 3.75, 9.35], [6.79, 9.87, 9.88], [6.76, 5.0, 9.84], [3.91, 9.68, 10.08], [3.9, 4.77, 10.13], [1.09, 6.26, 11.05], [1.13, 1.37, 11.04], [5.28, 11.52, 11.42], [5.3, 6.68, 11.43], [0.06, 8.81, 11.9], [0.14, 3.92, 11.89], [3.12, 8.03, 12.48], [3.14, 3.19, 12.42], [7.42, 11.12, 13.09], [7.43, 6.26, 13.07], [1.79, 9.94, 13.81], [4.51, 5.08, 13.84], [1.8, 5.08, 13.82], [4.51, 9.94, 13.84], [7.36, 8.71, 14.48], [7.34, 13.59, 14.47], [3.14, 2.5, 15.17], [3.13, 7.37, 15.19], [0.24, 1.32, 15.82], [0.22, 6.2, 15.83], [6.02, 11.1, 15.87], [6.04, 6.22, 15.88], [3.12, 9.9, 16.52], [3.13, 5.02, 16.52], [7.37, 13.42, 17.29], [7.37, 8.55, 17.28], [1.76, 7.36, 17.92], [1.78, 2.48, 17.92], [4.48, 7.39, 17.96], [4.48, 12.26, 17.96], [7.38, 6.2, 18.58], [7.38, 11.07, 18.59], [3.12, 9.73, 19.35], [3.13, 4.85, 19.36], [0.2, 3.62, 19.99], [0.21, 8.5, 20.0], [6.04, 3.68, 20.05], [6.03, 8.57, 20.06], [3.13, 7.39, 20.68], [3.12, 2.51, 20.69], [7.38, 5.94, 21.38], [7.39, 10.93, 21.4], [1.73, 4.75, 21.91], [1.76, 9.66, 21.92], [4.54, 4.93, 22.08], [7.45, 6.03, 3.75], [7.49, 10.92, 3.8], [3.23, 6.0, 3.82], [3.23, 10.9, 3.84], [7.47, 4.84, 5.86], [7.48, 9.71, 5.88], [3.24, 9.7, 5.89], [3.24, 4.81, 5.92], [7.51, 13.39, 7.96], [7.48, 8.51, 7.97], [3.24, 8.52, 7.93], [3.24, 3.6, 8.01], [3.21, 2.36, 10.14], [7.43, 7.4, 10.23], [7.41, 12.28, 10.23], [6.16, 9.08, 12.08], [6.04, 4.21, 12.0], [1.02, 7.43, 13.68], [1.06, 2.54, 13.67], [5.25, 7.45, 13.75], [5.24, 12.32, 13.73], [1.0, 8.62, 15.83], [1.01, 3.74, 15.83], [5.24, 8.64, 15.89], [5.25, 3.77, 15.88], [1.0, 9.8, 17.92], [1.0, 4.92, 17.92], [5.25, 4.95, 17.96], [5.25, 9.83, 17.98], [1.0, 1.24, 20.01], [1.0, 6.12, 20.01], [5.26, 6.15, 20.05], [5.25, 11.02, 20.07], [3.21, 7.25, 10.16]], "top_of_the_easiest_route_A": [[5.26, 6.21, 0.24], [5.37, 11.35, 0.3], [1.02, 3.48, 0.87], [1.04, 8.43, 1.06], [6.68, 4.68, 1.79], [3.84, 9.62, 1.83], [6.82, 9.65, 1.85], [3.94, 4.65, 1.85], [4.6, 9.84, 22.17], [7.44, 8.48, 22.81], [7.35, 13.24, 23.09], [3.24, 3.05, 23.46], [3.14, 7.98, 23.46], [8.26, 5.86, 23.91], [8.46, 10.73, 23.94], [2.21, 10.49, 0.03], [5.4, 8.66, 0.21], [7.33, 7.24, 1.54], [7.44, 12.09, 1.56], [3.24, 7.19, 1.64], [3.24, 2.31, 1.65], [5.28, 12.27, 22.18], [5.28, 7.36, 22.19], [1.08, 7.25, 22.24], [1.07, 2.35, 22.29], [2.49, 5.52, 24.07], [1.12, 5.89, 2.38], [1.08, 1.1, 2.41], [5.34, 12.14, 3.06], [5.32, 7.3, 3.08], [8.25, 13.35, 3.78], [8.24, 8.45, 3.78], [2.4, 3.54, 3.79], [2.42, 8.41, 3.81], [5.35, 4.76, 4.43], [5.34, 9.63, 4.44], [1.1, 1.25, 5.23], [1.09, 6.16, 5.2], [6.71, 7.31, 5.86], [6.68, 12.22, 5.86], [4.01, 7.25, 5.88], [4.02, 2.43, 5.82], [1.1, 8.49, 6.58], [1.04, 3.62, 6.44], [5.36, 4.94, 7.21], [5.32, 9.87, 7.32], [8.17, 11.05, 7.91], [8.3, 6.25, 7.94], [2.66, 10.94, 7.8], [2.38, 6.14, 7.86], [5.41, 7.27, 8.65], [5.28, 12.25, 8.69], [1.07, 8.67, 9.42], [1.1, 4.16, 9.19], [7.07, 9.65, 10.06], [6.98, 5.09, 10.04], [3.49, 9.82, 10.24], [4.09, 4.97, 9.64], [0.92, 6.32, 11.18], [0.98, 0.52, 11.83], [5.43, 11.12, 11.45], [5.34, 6.71, 11.38], [-0.88, 8.41, 12.22], [0.34, 3.42, 11.64], [3.07, 8.07, 12.43], [3.04, 2.77, 12.01], [7.44, 10.84, 13.45], [7.3, 6.08, 13.25], [2.02, 9.81, 14.16], [4.54, 4.92, 13.82], [1.7, 4.86, 13.76], [4.69, 9.81, 13.87], [7.4, 8.47, 14.6], [7.37, 13.53, 14.75], [3.19, 2.42, 15.11], [3.14, 7.3, 15.22], [0.21, 1.23, 15.93], [0.31, 6.09, 15.88], [6.04, 11.02, 15.94], [5.98, 6.13, 15.9], [3.17, 9.82, 16.62], [3.13, 4.94, 16.51], [7.36, 13.36, 17.42], [7.4, 8.48, 17.34], [1.8, 7.3, 17.98], [1.79, 2.42, 17.96], [4.48, 7.33, 18.0], [4.48, 12.2, 17.98], [7.38, 6.14, 18.62], [7.39, 11.0, 18.62], [3.14, 9.7, 19.42], [3.14, 4.82, 19.38], [0.21, 3.59, 20.01], [0.22, 8.47, 20.05], [6.04, 3.66, 20.07], [6.04, 8.54, 20.09], [3.13, 7.35, 20.7], [3.13, 2.48, 20.71], [7.38, 5.93, 21.4], [7.4, 10.92, 21.41], [1.73, 4.74, 21.92], [1.76, 9.65, 21.94], [4.54, 4.92, 22.09], [7.45, 6.06, 3.75], [7.47, 10.96, 3.78], [3.22, 6.02, 3.78], [3.2, 10.9, 3.82], [7.49, 4.87, 5.86], [7.43, 9.77, 5.84], [3.24, 9.66, 5.86], [3.2, 4.84, 5.84], [7.48, 13.48, 7.98], [7.39, 8.58, 7.94], [3.25, 8.5, 8.01], [3.16, 3.61, 7.92], [3.15, 7.28, 10.13], [7.35, 12.21, 10.08], [6.48, 8.83, 12.26], [5.25, 3.86, 11.45], [3.15, 5.4, 11.86], [0.98, 7.39, 13.68], [1.08, 2.31, 13.71], [5.21, 7.34, 13.77], [5.32, 12.27, 13.64], [1.02, 8.51, 15.94], [1.06, 3.62, 15.85], [5.27, 8.55, 15.95], [5.22, 3.66, 15.89], [1.02, 9.74, 17.99], [1.03, 4.86, 17.94], [5.24, 4.89, 17.98], [5.26, 9.77, 18.02], [1.0, 1.22, 20.05], [1.0, 6.08, 20.02], [5.26, 6.12, 20.06], [5.26, 11.0, 20.08], [10.03, 6.67, 9.91]]}, "notes_on_the_results": {"doubts": ["For Pt in place of Cu, with one Cu vacancy, at the boundary: its route along [1-10] passes a form with an atom on another element's site, and such routes weren't sought systematically.", "For Pt in place of Cu, with one Cu vacancy, at the boundary: its route along [11-1] passes a form with an atom on another element's site, and such routes weren't sought systematically.", "For Pt in place of Cu, with one Cu vacancy, at the boundary: its highest hop along [1-10] moves 6 atoms at once, by 8.0 Å in all, in a cell only 9.8 Å wide, so its barrier may depend on that width.", "For Pt in place of Cu, with one Cu vacancy, at the boundary: its highest hop along [11-1] moves 6 atoms at once, by 8.0 Å in all, in a cell only 9.8 Å wide, so its barrier may depend on that width.", "For Pt in place of Cu, with one Cu vacancy, in the perfect crystal: its route in any direction passes a form with an atom on another element's site, and such routes weren't sought systematically."]}, "run_times": ["search for forms and paths on the learned potential PET-MAD, 2 runs (95 to 137 atoms): 22 to 8,405 s each on 16 vCPUs (AMD EPYC, Intel Xeon).", "r²SCAN relaxations of forms, paths and saddles in the DFT code, 29 runs (95 to 137 atoms): 9 to 226 s each on one H100.", "force constants on the learned potential PET-MAD, from which DFT's optimiser starts, 25 runs (95 to 137 atoms): 23 to 365 s each on 8 vCPUs (AMD EPYC, Intel Xeon).", "search for forms and paths on the learned potential PET-MAD, 17 runs (95 to 137 atoms): 2 to 2,694 s each on 8 vCPUs (AMD EPYC, Intel Xeon).", "r²SCAN single point, with a search for lower electronic states, in the DFT code, 10 runs (137 atoms): 36 to 50 s each on one H100.", "PBEsol stresses of the perfect crystal, for its lattice, in the DFT code (6 atoms): 51 s on 16 vCPUs (AMD EPYC).", "PBEsol single point, with a search for lower electronic states, in the DFT code, 4 runs (137 atoms): 18 to 22 s each on one H100.", "RPBE stresses of the perfect crystal, for its lattice, in the DFT code (6 atoms): 49 s on 16 vCPUs (AMD EPYC).", "RPBE single point, with a search for lower electronic states, in the DFT code, 5 runs (137 to 138 atoms): 16 to 20 s each on one H100.", "r²SCAN single point, with a search for lower electronic states, in the DFT code (138 atoms): 384 s on 16 vCPUs (AMD EPYC).", "PBEsol single point, with a search for lower electronic states, in the DFT code (138 atoms): 15 s on one H200.", "r²SCAN relaxations of forms, paths and saddles in the DFT code, 4 runs (95 atoms): 139 to 580 s each on 8 vCPUs (AMD EPYC 9755).", "r²SCAN single point, with a search for lower electronic states, in the DFT code, 7 runs (95 to 96 atoms): 544 to 853 s each on 8 vCPUs (AMD EPYC, AMD EPYC 9755).", "PBEsol single point, with a search for lower electronic states, in the DFT code, 3 runs (95 to 96 atoms): 120 to 165 s each on 8 vCPUs (AMD EPYC, AMD EPYC 9755).", "RPBE single point, with a search for lower electronic states, in the DFT code, 3 runs (95 to 96 atoms): 129 to 254 s each on 8 vCPUs (AMD EPYC, AMD EPYC 9755)."]}